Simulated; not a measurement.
{"formula": "Y2Ag2SeS3", "space_group": "Cm", "property": "refractive index and optical absorption", "method": {"name": "r²SCAN by independent particles, moved to HSE06's gap, without excitons, local fields, phonons or spin–orbit coupling", "program": "dft", "known_error": "In our tests on 54 crystals with direct gaps over 1.2 eV, it missed the refractive index measured below the gap by 3% on average, while Abbe numbers were about a quarter too high, and absorption near the edge was often only half the measured."}, "notes": ["The onsets share the error of HSE06's gap. In our tests on 80 compounds of Cu or Ag, HSE06 missed the measured gap by 0.35 eV on average, and was usually too narrow.", "The remaining notes are on the crystal's structure and ground state.", "r²SCAN puts Cu's and Ag's filled d levels too high, so such a compound's gap is typically 0.6 to 1.1 eV too narrow, and can close."], "caution": "Some of these results are doubtful; see the notes after them.", "structure": {"cell": {"a": 9.465, "b": 9.226, "c": 4.135, "beta": 90.85}, "sites": [["Ag", "4b", 0, 0.2493, 0], ["Y", "2a", 0.2401, 0, 0.7917], ["Y", "2a", 0.7544, 0, 0.2519], ["Se", "2a", 0.4501, 0, 0.3001], ["S", "2a", 0.0468, 0, 0.2802], ["S", "4b", 0.2482, 0.3004, 0.7555]], "relaxed_in": "r²SCAN", "starting_structure": "a calculated one from the Open Quantum Materials Database"}, "values": {"refractive_index_at_long_wavelengths": 2.61, "electronic_permittivity": 6.83, "refractive_index_at_589_nm": 2.84, "refractive_index_at_589_nm_by_polarisation": {"nearly perpendicular to the ab plane": 2.79, "along b": 2.85, "at 6° from a": 2.88}, "birefringence_at_long_wavelengths": 0.096, "birefringence_at_589_nm": 0.089, "abbe_number": null, "onset_of_direct_absorption_at_1_per_μm_eV": 2.62, "onset_above_band_gap_eV": 0.6, "onset_of_direct_absorption_at_10_per_μm_eV": 3.18, "direct_absorption_at_589_nm_per_μm": 0.014, "efficiency_of_an_ideal_solar_cell_0.5_μm_thick_by_direct_absorption_percent": 7.6}, "ground_state": {"method": "r²SCAN", "program": "dft", "energy_above_hull_meV_per_atom": 27, "magnetic_order": "none"}, "notes_on_the_results": {"notes": ["Every transition is moved up by 0.54 eV, which makes the least direct gap 2.02 eV, as in HSE06. That is also its band gap.", "The transition across r²SCAN's least direct gap, at Γ, is weak: its Kane energy 2|p|²/m is 0.02 eV, as a mean over polarisations. The first transition at that point whose mean Kane energy is 1 eV or more lies 0.57 eV higher.", "Direct absorption that is under 1 per μm, but can still matter in a thick piece, begins at the least direct gap of 2.02 eV.", "Some polarisation reaches 1 per μm at 2.59 eV, and at 2.93 eV all of them do, a spread of 0.34 eV. The first polarisation lies nearly perpendicular to the ab plane and the last along a, 85° apart.", "Up to 9 eV, the mean ε₂, smoothed, has peaks of 9.3 at 4.4 eV and 7.1 at 7.8 eV.", "Light of 589 nm lies above the direct gap, so the index there is the real part of a complex one, which we haven't tested and which can change fast with the wavelength. The mean index rises by 0.2534 from 656 to 486 nm, for an Abbe number of 7.3, which doesn't count, since the crystal absorbs at or near those wavelengths.", "Sunlight (AM1.5G) offers 14.1 mA/cm² above the band gap of 2.02 eV, of which a film 500 nm thick on a mirror, with no reflection at its front, absorbs 4.9. With only the radiative loss of a perfect absorber with that gap, a film's efficiency would be 7.6%."]}, "run_times": {"this_property": ["HSE06 single point with band energies (8 atoms, 105 k-points, bands at 6 k-points): 48 s on 16 vCPUs (AMD EPYC).", "r²SCAN single point with independent-particle optics, 2 runs (8 atoms, 90 k-points): 22 s (1 k-point for the optics, 23 empty bands) and 5.7 min (45 empty bands) on 4 vCPUs (AMD EPYC).", "Together these used 37 vCPU-minutes."]}}